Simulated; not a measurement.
{"formula": "Cu3NbTe2S2", "space_group": "Cmm2", "property": "phonon spectrum", "method": {"name": "harmonic phonons by finite displacements in r²SCAN", "program": "The DFT code for the forces and phonopy 4.13 for the interpolation, with our own scripts for the force constants and sums", "known_error": "In our tests of r²SCAN on insulators without moments, the highest optical frequency at Γ, without any longitudinal shift, was typically 1.3% from the measured one (91 crystals) and the entropy at 298 K 1.2% (62), with nine in ten within about 6 and 4%, but one soft polar mode was 30% too low."}, "notes": ["The force constants are from frozen waves at 6 distinct wavevectors, on a superlattice that is at least 11 Å across.", "The LO–TO splitting is from Born charges and ε∞ found by perturbation theory with r²SCAN.", "The optical frequencies at Γ are without the shift of the longitudinal modes.", "The sums over the modes are given whether or not the crystal survives to each temperature, and leave out anharmonicity and thermal expansion.", "An instability between the calculated wavevectors could be missed, as could a weak one to a uniform strain.", "The Debye temperature is that of a Debye spectrum with the same mean frequency, and can lie far from the usual one, which rests on the sound waves.", "The dispersion's lines are in the reciprocal axes of the conventional cell, and run from Γ up to the wave that doubles the primitive cell. A point with * is interpolated, which is least sure for the lowest branches, and can make a real mode imaginary. At ζ = 0 the longitudinal modes have their shift for that direction.", "Wavevectors q are in the reciprocal axes of the conventional cell.", "The values leave out spin–orbit coupling.", "The remaining notes are on the crystal's structure and ground state.", "r²SCAN puts Cu's and Ag's filled d levels too high, so such a compound's gap is typically 0.6 to 1.1 eV too narrow, and can close."], "values": {"has_imaginary_modes": false, "highest_frequency_cm-1": 426, "optical_frequencies_at_gamma_cm-1": [71, 77, 81, 126, 128, 132, 134, 136, 137, 141, 162, 164, 164, 229, 236, 237, 243, 258, 285, 413, 418], "highest_longitudinal_frequency_at_gamma_cm-1": 426, "frequencies_at_zone_boundary_cm-1": {"q = (0, 0, 1/2)": [39, 42, 60, 75, 76, 81, 117, 127, 127, 132, 137, 141, 142, 164, 167, 173, 228, 230, 239, 245, 263, 282, 416, 417], "q = (1/2, 1/2, 0)": [39, 50, 68, 68, 77, 84, 120, 128, 129, 132, 134, 138, 148, 157, 164, 166, 232, 234, 240, 244, 254, 286, 412, 419], "q = (1, 0, 0)": [39, 60, 63, 76, 79, 87, 113, 125, 133, 135, 139, 146, 149, 152, 164, 168, 236, 236, 241, 243, 251, 289, 415, 421], "q = (1, 0, 1/2)": [39, 43, 48, 81, 88, 96, 107, 110, 137, 140, 142, 149, 153, 157, 166, 175, 232, 237, 237, 246, 255, 288, 418, 426], "q = (1/2, 1/2, 1/2)": [43, 66, 69, 73, 81, 87, 102, 129, 129, 133, 137, 140, 154, 156, 169, 173, 229, 230, 242, 243, 259, 285, 415, 420]}, "dispersion_cm-1": {"(ζ, 0, 0)": {"ζ = 0": [0, 0, 0, 72, 77, 81, 126, 128, 132, 134, 136, 137, 141, 162, 164, 164, 229, 236, 237, 243, 258, 287, 413, 418], "ζ = 1/4*": [18, 23, 42, 74, 76, 80, 125, 127, 130, 133, 138, 138, 140, 162, 163, 165, 230, 234, 240, 243, 256, 287, 413, 418], "ζ = 1/2*": [37, 41, 70, 75, 77, 78, 120, 124, 130, 134, 137, 140, 143, 160, 163, 166, 232, 234, 240, 244, 253, 287, 412, 418], "ζ = 3/4*": [44, 54, 67, 77, 81, 81, 118, 122, 132, 135, 138, 143, 147, 155, 165, 166, 234, 237, 238, 245, 252, 288, 414, 420], "ζ = 1": [39, 60, 63, 76, 79, 87, 113, 125, 133, 135, 139, 146, 149, 152, 164, 168, 236, 236, 241, 243, 251, 289, 415, 421]}, "(0, ζ, 0)": {"ζ = 0": [0, 0, 0, 71, 77, 82, 126, 128, 132, 134, 136, 137, 141, 162, 164, 165, 229, 236, 237, 243, 258, 285, 413, 426], "ζ = 1/4*": [21, 23, 35, 71, 75, 82, 126, 128, 131, 132, 134, 141, 142, 160, 164, 167, 230, 237, 238, 243, 257, 285, 413, 424], "ζ = 1/2*": [40, 42, 64, 66, 72, 82, 123, 128, 130, 131, 136, 142, 147, 156, 164, 168, 232, 237, 241, 242, 255, 287, 414, 422], "ζ = 3/4*": [45, 55, 60, 76, 80, 81, 116, 126, 131, 133, 139, 143, 150, 152, 164, 168, 234, 236, 242, 243, 252, 288, 414, 421], "ζ = 1": [39, 60, 63, 76, 79, 87, 113, 125, 133, 135, 139, 146, 149, 152, 164, 168, 236, 236, 241, 243, 251, 289, 415, 421]}, "(0, 0, ζ)": {"ζ = 0": [0, 0, 0, 71, 77, 81, 126, 128, 132, 134, 136, 137, 141, 162, 164, 164, 229, 236, 237, 243, 258, 285, 418, 419], "ζ = 1/8*": [13, 14, 27, 70, 77, 81, 126, 127, 129, 135, 137, 137, 141, 164, 164, 165, 229, 235, 237, 244, 259, 284, 417, 418], "ζ = 1/4*": [26, 26, 51, 67, 79, 79, 124, 126, 127, 134, 137, 140, 141, 164, 166, 167, 229, 232, 238, 244, 261, 284, 417, 418], "ζ = 3/8*": [35, 37, 63, 68, 77, 81, 119, 127, 127, 133, 137, 141, 142, 164, 167, 171, 229, 230, 239, 245, 262, 283, 416, 417], "ζ = 1/2": [39, 42, 60, 75, 76, 81, 117, 127, 127, 132, 137, 141, 142, 164, 167, 173, 228, 230, 239, 245, 263, 282, 416, 417]}}, "density_of_states": {"bin_width_cm-1": 25, "percent_of_modes": [0, 6, 11, 8, 6, 22, 14, 0, 0, 17, 4, 4, 0, 0, 0, 0, 8, 0]}, "mean_frequency_cm-1": 172, "mean_frequency_by_element_cm-1": {"Cu": 129, "Nb": 224, "Te": 120, "S": 264}, "debye_temperature_of_the_mean_frequency_K": 331, "widest_gap_cm-1": 123, "branch_groups": [{"branches": 6, "range_cm-1": [0, 96], "kinetic_energy_percent": {"Cu": 44, "Te": 41}}, {"branches": 10, "range_cm-1": [102, 175], "kinetic_energy_percent": {"Cu": 57, "Te": 28}}, {"branches": 5, "range_cm-1": [227, 263], "kinetic_energy_percent": {"S": 71, "Cu": 11}}, {"branches": 1, "range_cm-1": [282, 289], "kinetic_energy_percent": {"Nb": 65, "Te": 22}}, {"branches": 2, "range_cm-1": [412, 426], "kinetic_energy_percent": {"S": 73, "Nb": 25}}], "zero_point_energy_meV_per_atom": 32.1, "vibrational_free_energy_meV_per_atom": {"50 K": 31, "100 K": 27, "200 K": 6, "298 K": -25, "600 K": -163, "1000 K": -405}, "vibrational_entropy_J_per_K_mol_atoms": {"50 K": 4.5, "100 K": 12.7, "200 K": 25.8, "298 K": 34.8, "600 K": 51.6, "1000 K": 64.2}, "isochoric_heat_capacity_J_per_K_mol_atoms": {"50 K": 8.0, "100 K": 15.7, "200 K": 21.5, "298 K": 23.2, "600 K": 24.5, "1000 K": 24.8}, "isochoric_specific_heat_at_298_K_J_per_g_K": 0.308, "mean_on_site_force_constant_N_per_m": {"Cu": 72, "Nb": 348, "Te": 137, "S": 151}, "rms_displacement_along_one_axis_at_298_K_Å": {"Cu": 0.118, "Nb": 0.08, "Te": 0.1, "S": 0.099}, "rms_displacement_along_one_axis_at_0_K_Å": {"Cu": 0.05, "Nb": 0.035, "Te": 0.039, "S": 0.051}, "rms_displacement_by_axis_at_298_K_Å": {"Cu": {"a": 0.113, "b": 0.121, "c": 0.118}, "Nb": {"a": 0.076, "b": 0.082, "c": 0.082}, "Te": {"a": 0.087, "b": 0.108, "c": 0.103}, "S": {"a": 0.103, "b": 0.094, "c": 0.1}}}, "structure": {"cell": {"a": 7.96, "b": 8.292, "c": 5.693}, "sites": [["Cu", "2a", 0, 0, 0], ["Cu", "4c", 0.25, 0.25, 0.467], ["Nb", "2a", 0, 0, 0.4872], ["Te", "4d", 0.2726, 0, 0.7507], ["S", "4e", 0, 0.2266, 0.2506]], "relaxed_in": "r²SCAN", "starting_structure": "a calculated one, made by putting other elements into a structure from the Materials Project or the Crystallography Open Database and relaxing it with the learned potential PET-OMat"}, "ground_state": {"method": "r²SCAN", "program": "dft", "energy_above_hull_meV_per_atom": 15, "magnetic_order": "none"}, "notes_on_the_results": {"notes": ["The zone's boundary is listed only where a wave doubles the cell. The softest mode there has 52% of its kinetic energy on Te, 30% on Cu and 13% on Nb, and moves the atoms mostly along b."]}, "run_times": {"this_property": ["r²SCAN single point, 15 runs (8 atoms, 128 k-points): 18 to 33 s each on 4 vCPUs (AMD EPYC), summing to 6.7 min.", "r²SCAN single point, 49 runs (16 atoms): from 13 s (64 k-points) to 20 s (4×4×4 k-mesh) on 16 vCPUs (AMD EPYC), summing to 13 min.", "r²SCAN DFPT permittivity and Born charges with their ground state (8 atoms, 96 k-points, further k-points of its own for the field's response): 24 s on 16 vCPUs (AMD EPYC).", "phonopy, phonon spectrum and thermal properties from given force constants (8 atoms): 2 s on 4 vCPUs (AMD EPYC).", "phonopy, phonon density of states from given force constants (8 atoms): 2 s on 4 vCPUs (AMD EPYC).", "phonopy, phonon dispersion from given force constants (8 atoms): 2 s on 4 vCPUs (AMD EPYC).", "Together these used 4.0 vCPU-hours."]}}